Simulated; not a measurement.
{"formula": "Na2CoSe2", "space_group": "Ibam", "property": "band gap and magnetic moments under pressure", "method": {"name": "r²SCAN, from cells of slightly less and more volume with the shape and atoms relaxed, at 0 K", "program": "dft", "known_error": "In our tests of r²SCAN on nine mostly stiff crystals without moments, the gap's dE/d ln V was on average 1.0 eV from the measured one and its dE/dP 7 meV per GPa, though a soft crystal's error per GPa can be many times that, and those tests say nothing of a magnet's slopes."}, "notes": ["The remaining notes are on the crystal's structure and ground state.", "r²SCAN can choose the wrong magnetic order, or give one to a crystal that really has none."], "caution": "The crystal's structure or ground state is in some doubt; see the notes after the results.", "values": {"gap_slope_with_pressure_meV_per_GPa": -41.5, "gap_slope_with_log_volume_eV": 1.3, "least_direct_gap_slope_with_log_volume_eV": 1.57, "log_moment_slope_with_log_volume": 0.26, "hydrostatic_bulk_modulus_GPa": 31.3}, "structure": {"cell": {"a": 6.499, "b": 11.786, "c": 5.984}, "sites": [["Na", "8j", 0.1632, 0.3591, 0], ["Co", "4a", 0, 0, 0.25], ["Se", "8j", 0.2097, 0.1127, 0]], "relaxed_in": "r²SCAN", "starting_structure": "a calculated one from the Materials Project"}, "ground_state": {"method": "r²SCAN", "program": "dft", "energy_above_hull_meV_per_atom": 0, "band_gap_eV": 1.33, "magnetic_order": "antiferromagnetic"}, "notes_on_the_results": {"notes": ["With 2% less and more volume (steps of 0.02 in ln V), and the shape and atoms relaxed, in the same magnetic order, the pressure changes by +0.65 and −0.60 GPa, which is a bulk modulus of 31.3 GPa. Each 1% of volume changes a by 0.36%, b by 0.26% and c by 0.38%.", "The r²SCAN gap changes by −26 meV when squeezed and by +25 meV when stretched, so dE/d ln V is 1.30 eV and dE/dP is −41.5 meV per GPa.", "The least direct gap changes by −32 meV when squeezed and by +31 meV when stretched, so its dE/d ln V is 1.57 eV and its dE/dP is −50.1 meV per GPa.", "The integral of the spin density's size, which is 0.51 μB per atom, changes by −0.54% when squeezed and by +0.52% when stretched, so d ln m/d ln V is 0.26.", "The remaining notes are on the crystal's structure and ground state.", "Without a U, the gap in r²SCAN of a compound with moments on an open d shell can be several times too narrow."]}, "run_times": {"this_property": ["r²SCAN relaxation in a fixed cell, 8 runs (10 atoms, 200 k-points, spin-polarised): from 18 s (1 step) to 37 s (3 steps) on 16 vCPUs (AMD EPYC), summing to 3.6 min.", "r²SCAN single point with band energies, 3 runs (10 atoms, 200 k-points, bands at 47 k-points, spin-polarised): 18 to 30 s each on 16 vCPUs (AMD EPYC), summing to 68 s.", "Together these used 75 vCPU-minutes."]}}